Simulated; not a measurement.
{"formula": "Ag2HgI4", "space_group": "I-4", "property": "surface energy and band edges", "of": {"face": "(1 0 2)", "terminations": ["I, with Ag2I (out of Ag2HgI2) at 0.18 Å and I at 2.24 Å beneath it as cut", "I, with HgI (out of Ag2HgI2) at 0.18 Å and I at 2.24 Å beneath it as cut"]}, "method": {"name": "r²SCAN+rVV10 on a slab", "program": "dft"}, "notes": ["The cut isn't flat, but goes round some atoms.", "The cut breaks 3.5 Ag–I (2.82 to 2.83 Å) and 1.8 Hg–I (2.82 Å) bonds per nm², for the two new faces together.", "The slab's two sides differ, so its energy and stress are their means, and any pair of numbers is in the order of the terminations.", "The slab is bare and stoichiometric. A learned potential (PET-OMat) chose its cut and starting positions, from which r²SCAN+rVV10 relaxed it, with its middle held.", "The values leave out spin–orbit coupling.", "The remaining notes are on the crystal's structure and ground state.", "r²SCAN+rVV10 puts Cu's and Ag's filled d levels too high, so such a compound's gap is typically 1 to 2 eV too narrow, and can close.", "With spin–orbit coupling a gap in r²SCAN+rVV10 is usually too narrow, so it needn't be nearer the real one than the gap without."], "caution": "Some of these results are doubtful; see the notes after them.", "values": {"mean_surface_energy_J_per_m2": null, "ionisation_energy_eV": null, "electron_affinity_eV": null}, "structure": {"cell": {"a": 6.344, "c": 12.636}, "sites": [["Ag", "2a", 0, 0, 0], ["Ag", "2c", 0, 0.5, 0.25], ["Hg", "2b", 0, 0, 0.5], ["I", "8g", 0.23, 0.2703, 0.635]], "relaxed_in": "r²SCAN+rVV10", "starting_structure": "a measured one from the Crystallography Open Database", "slab": {"atoms": 56, "thickness_A": 17.9, "surface_cell": {"a": 6.34, "b": 17.91, "gamma": 90.0}}}, "ground_state": {"method": "r²SCAN+rVV10", "program": "dft", "energy_above_hull_meV_per_atom": 5, "magnetic_order": "none"}, "notes_on_the_results": {"notes": ["More than 3.5 Å below the face, neighbouring atoms move 0.5 Å against each other as the slab relaxes, so it may no longer be a piece of this crystal. So its figures are unreliable, and none is given as a value."], "on_the_method": {"known_error": "None applies, since it gives no value."}}, "run_times": {"this_property": ["The learned potential PET-OMat, first guess at the structure, which DFT may not use (7 atoms): 14 s on 4 vCPUs (AMD EPYC).", "The learned potential PET-OMat, screening and relaxations of candidate slabs, 5 runs (at most 128 atoms): from 40 s (1 face) to 5.6 min (14 faces) on 16 vCPUs, summing to 9.3 min.", "r²SCAN+rVV10 relaxation in a fixed cell, 8 runs (cell with vacuum): from 30 s (28 atoms, 4 k-points, 9 steps) to 2.8 min (70 atoms, 4 k-points, 9 steps) on 16 vCPUs, summing to 12 min.", "r²SCAN+rVV10 single point, 23 runs: from 13 s (28 atoms, 9 k-points, cell with vacuum) to 6.6 min (84 atoms, 27 k-points, cell with vacuum) on 16 vCPUs, summing to 31 min.", "r²SCAN+rVV10 single point, 7 runs: from 14 s (7 atoms, 60 k-points) to 43 s (14 atoms, 36 k-points) on 4 vCPUs, summing to 3.0 min.", "r²SCAN+rVV10 single point with band energies, 4 runs (cell with vacuum): from 77 s (42 atoms, 9 k-points, bands at 20 k-points) to 4.6 min (56 atoms, 8 k-points, bands at 17 k-points) on 16 vCPUs, summing to 13 min.", "r²SCAN+rVV10 single point with band energies, 2 runs (7 atoms, bands at 1 k-point): 7 s (32 k-points) and 8 s (4×4×4 k-mesh) on 4 vCPUs (Intel Xeon).", "HSE06 single point with band energies (7 atoms, 4×4×4 k-mesh, bands at 2 k-points): 48 s on 16 vCPUs (AMD EPYC).", "HSE06 single point, 3 runs (cell with vacuum): from 64 s (35 atoms, 2 k-points) to 2.1 min (28 atoms, 4 k-points) on 16 vCPUs, summing to 4.8 min.", "Together these used 19 vCPU-hours.", "These runs were for 8 cuts of its faces together."]}}